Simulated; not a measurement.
{"property": "hyperfine couplings of a paramagnetic defect, as ESR and ENDOR would see them", "host": "cubic BN", "formula": "BN", "defect": "O on a site of N next to a vacancy of B", "symbol": "O_N–v_B", "charge": 0, "spin_S": "1", "method": "Every coupling is calculated by DFT, and not measured, in the plane-wave PAW program VASP 6.6.1 (a patched build), with the tensors as in Szász, Hornos, Marsman and Gali (Phys. Rev. B 88, 075202). Each is under its method's name: the screened hybrid HSE06; DD-PBE0, an unscreened hybrid with a share of 1/ε∞ = 0.224 of exact exchange (with ε∞ from r²SCAN in our DFT code); the meta-GGA r²SCAN; or the GGA PBEsol. With less exact exchange a trapped carrier tends to spread further. The cell has 216 sites, on r²SCAN's lattice from our DFT code, with the Γ point alone, a cutoff of 400 eV and the PAW files B, N and O. The starting structure and the spin came from an earlier search over sites, shapes and spins, in r²SCAN and HSE06 in our DFT code. HSE06 relaxed it at that spin, aiming at forces under 0.05 eV/Å. Each method was then made self-consistent at that one structure and spin, from HSE06's orbitals. The contact term includes VASP's perturbative term for the core's polarisation at B, N and O, which VASP finds with a GGA's potential in every method. The calculation is scalar-relativistic, with no spin–orbit coupling, and so has no g shift and no orbital term. It has no vibrations either. Nuclear spins, moments and abundances are from EasySpin's table, after Stone (IAEA INDC(NDS)-0658 and 0650).", "lab_check": "For nuclei other than transition-metal guests' own, the method passed its check against 73 measured couplings of 45 centres: HSE06's median error in a coupling's size was 7%, with 65 within 30%. DD-PBE0's was 7%, r²SCAN's 10% and PBEsol's 19%. HSE06's median error in 16 measured quadrupole couplings' sizes was 8%, and 58 of 71 centres had the point group of their source's model. Signs weren't checked, and many of the measured values were read from abstracts or from others' tables. Another 8 measured centres have no finished calculation.", "known_error": "In tests in HSE06 on a few centres, the largest coupling of the atom with the most spin changed by up to 7% in a cell twice as large (5 centres, in SiC, AlN, Si₃N₄ and HfO₂), by up to 3% with a higher cutoff and finer grids (9 centres), and by under 1% when relaxed further (10). In the first two of those tests, weaker couplings changed by up to 11% and 6%. All of those were at the Γ point. For five more centres in smaller cells of InGaZnO₄, In₂O₃ and ZnO, three of them at a mean-value point, the higher cutoff and finer grids changed none by over 4%. In narrower gaps the spin reaches further, and the errors are larger: for Se⁺ in Si, in PBEsol, 512 sites on a mesh changed the nearest Si's coupling by about 20%, and a weaker one by over a factor of two. Each PAW file was tested on a few small radicals or free ions, against all-electron X2C in PySCF in the same functional, with the coupling's operator by our own code. Each isotope below has VASP's error in a for the worst test with s-like spin, and for the worst with pure p or d spin, whose a comes from polarisation alone, where there was such a test. Those errors are percentages of the all-electron HSE06 value, and a positive one lies on the side away from zero. With p or d spin, much of r²SCAN's and PBEsol's difference from HSE06 in a is this error in the core's treatment, so b and the atoms' spins compare the functionals more fairly. The field gradients weren't tested in that way. Quadrupole couplings of B, Zn, Ga, Ge and In may be somewhat off. Searching 61 defects again, with three times the random moves, found a lower state at 7 of their 183 stable charges (4%).", "definitions": "Couplings are for H = S·A·I, with the state's whole spin S, and include the sign of the isotope's magnetic moment. The isotropic part a is the contact term. The axial part b is half of the dipolar principal value of largest size, so an axial tensor has a + 2b along its axis and a − b across it. At g = 2, 28.0 MHz splits a line by 1 mT. Vzz is the electric field gradient's principal value of largest size, and η is |Vxx − Vyy|/|Vzz|. In the methods other than HSE06, b and Vzz are from the principal values whose axes lie nearest to HSE06's. An atom's spin is the net spin, in electrons, of all the space that is nearer to it than to any other atom, so a vacancy's is shared among its neighbours. The parts by angular momentum are those within its PAW sphere, which misses much of a diffuse orbital and can take in some of a neighbour's. Places are in Å from the defect's middle. They and the axes are in the Cartesian frame of the primitive cell below. A small v is a vacancy.", "notes": ["Another state, with Sz = 0, was relaxed too, and in HSE06 lies 0.26 eV above this one. That one has opposed spins, and so is a mixture of spin states, whose own energies usually lie further apart."], "structure_in_HSE06": {"in_words": "One O lies on a 4-fold site of N, with 3 B at 1.53 Å. A 4-fold site of B is empty, 1.72 Å from the O.", "atoms_as_element_x_y_z_spin": ["O 0.50 -0.50 -0.50 0.00", "B 1.32 -1.32 0.48 0.00", "B -0.48 -1.32 -1.32 0.00", "B 1.32 0.49 -1.32 0.00", "N 0.46 1.48 1.48 0.54", "N -1.48 1.48 -0.46 0.54", "N -1.48 -0.46 1.48 0.54"]}, "spin_on_all_atoms_by_element": {"HSE06": {"B": -0.03, "N": 2.03, "O": 0.0}, "DD-PBE0": {"B": -0.03, "N": 2.02, "O": 0.0}, "r²SCAN": {"B": -0.05, "N": 2.05, "O": 0.0}, "PBEsol": {"B": 0.04, "N": 1.96, "O": 0.01}}, "isotopes": {"¹⁷O": {"I": "5/2", "γ/2π_MHz/T": -5.774, "Q_barn": -0.0256, "natural_abundance_percent": 0.038, "tests_on_radicals": {"with s-like spin": {"all_electron_a_in_HSE06_MHz": -275, "VASP's_error_percent": {"HSE06": 3, "r²SCAN": 15, "PBEsol": 6}}, "with pure p spin": {"all_electron_a_in_HSE06_MHz": -58.8, "VASP's_error_percent": {"HSE06": 5, "r²SCAN": 69, "PBEsol": 19}}, "VASP's_error_in_b_in_HSE06_percent": 2}}, "¹⁴N": {"I": "1", "γ/2π_MHz/T": 3.078, "Q_barn": 0.02044, "natural_abundance_percent": 99.632, "tests_on_radicals": {"with s-like spin": {"all_electron_a_in_HSE06_MHz": 127, "VASP's_error_percent": {"HSE06": 2, "r²SCAN": 13, "PBEsol": 5}}, "with pure p spin": {"all_electron_a_in_HSE06_MHz": 26.2, "VASP's_error_percent": {"HSE06": 6, "r²SCAN": 67, "PBEsol": 22}}, "VASP's_error_in_b_in_HSE06_percent": 3}}, "¹¹B": {"I": "3/2", "γ/2π_MHz/T": 13.663, "Q_barn": 0.04059, "natural_abundance_percent": 80.1, "tests_on_radicals": {"with s-like spin": {"all_electron_a_in_HSE06_MHz": 375, "VASP's_error_percent": {"HSE06": 1, "r²SCAN": 2, "PBEsol": 4}}, "with pure p spin": {"all_electron_a_in_HSE06_MHz": -22.0, "VASP's_error_percent": {"HSE06": 99, "r²SCAN": -81, "PBEsol": 5}}, "VASP's_error_in_b_in_HSE06_percent": 2}}}, "about_the_shells": "No symmetry was imposed on the runs. The approximate point group has those of the crystal's operations that keep the nearby atoms within 0.07 Å (0.2 Å in a flexible network, if its bonds match), and the main spins and their couplings within 15%, in HSE06 or on a mesh if one was run. Spins and tensors are averaged over it, since the supercell and its k-point often have less symmetry than the defect. Where they split like nuclei by more than that, the group found is too low. A shell is the nuclei of one element that lie about as far from the defect's middle and whose principal values match within about 5% of the largest, by symmetry or by chance. Its values are their mean, and its place, neighbours and axis are those of one of them. Only the defect's own atoms, those with the most spin and the most strongly coupled are given, and none that lies nearly as close to the defect's image in the next cell. The values are for one frozen structure, whose spin can be gathered on fewer atoms than ESR finds. A real centre that hops or tunnels between like distortions shows their average, and one on another of the host's sites may differ.", "approximate_point_group": "C3v", "shells": [{"nucleus": "¹⁷O", "count": 1, "role": "the defect's own", "place_Å": "0.50 -0.50 -0.50", "from_the_nearest_atom_with_the_most_spin_Å": 2.8, "neighbours": "3 B at 1.53 Å", "spin_on_each_atom": {"HSE06": 0.002, "DD-PBE0": 0.002, "r²SCAN": 0.003, "PBEsol": 0.006}, "spin_in_its_sphere_in_HSE06": {"s": -0.001, "p": 0.001}, "isotropic_a_MHz": {"HSE06": 4.02, "DD-PBE0": 3.89, "r²SCAN": 2.84, "PBEsol": 2.17}, "core's_part_of_a_in_HSE06_MHz": 0.17, "axial_b_MHz": {"HSE06": 0.07, "DD-PBE0": 0.07, "r²SCAN": 0.06, "PBEsol": 0.07}, "principal_values_in_HSE06_MHz": [4.16, 3.95, 3.95], "axis_of_b_in_HSE06": "0.58 -0.58 -0.58", "quadrupole_coupling_eQVzz/h_MHz": {"HSE06": 8.28, "DD-PBE0": 8.27, "r²SCAN": 8.12, "PBEsol": 7.99}, "η_in_HSE06": 0.0}, {"nucleus": "¹⁴N", "count": 3, "role": "the one with the most spin in HSE06", "place_Å": "-1.48 1.48 -0.46", "neighbours": "3 B at 1.51 to 1.52 Å", "spin_on_each_atom": {"HSE06": 0.54, "DD-PBE0": 0.537, "r²SCAN": 0.522, "PBEsol": 0.478}, "spin_in_its_sphere_in_HSE06": {"s": 0.025, "p": 0.388}, "isotropic_a_MHz": {"HSE06": 26.0, "DD-PBE0": 25.1, "r²SCAN": 30.3, "PBEsol": 18.8}, "core's_part_of_a_in_HSE06_MHz": -14.3, "axial_b_MHz": {"HSE06": 14.4, "DD-PBE0": 14.3, "r²SCAN": 14.1, "PBEsol": 12.4}, "principal_values_in_HSE06_MHz": [54.8, 11.7, 11.3], "axis_of_b_in_HSE06": "0.56 -0.56 0.61", "quadrupole_coupling_eQVzz/h_MHz": {"HSE06": 1.67, "DD-PBE0": 1.63, "r²SCAN": 1.45, "PBEsol": 1.13}, "η_in_HSE06": 0.09}, {"nucleus": "¹¹B", "count": 3, "place_Å": "-2.30 2.30 0.50", "from_the_nearest_atom_with_the_most_spin_Å": 1.51, "neighbours": "4 N at 1.51 to 1.58 Å", "spin_on_each_atom": {"HSE06": -0.008, "DD-PBE0": -0.007, "r²SCAN": -0.009, "PBEsol": -0.002}, "spin_in_its_sphere_in_HSE06": {"s": -0.004, "p": -0.011}, "isotropic_a_MHz": {"HSE06": -8.41, "DD-PBE0": -8.19, "r²SCAN": -9.63, "PBEsol": -6.04}, "core's_part_of_a_in_HSE06_MHz": 0.91, "axial_b_MHz": {"HSE06": 1.14, "DD-PBE0": 1.13, "r²SCAN": 1.08, "PBEsol": 1.01}, "principal_values_in_HSE06_MHz": [-9.92, -9.17, -6.14], "axis_of_b_in_HSE06": "0.62 -0.62 -0.49", "quadrupole_coupling_eQVzz/h_MHz": {"HSE06": -0.45, "DD-PBE0": -0.45, "r²SCAN": -0.49, "PBEsol": -0.5}, "η_in_HSE06": 0.54}, {"nucleus": "¹¹B", "count": 6, "place_Å": "1.29 0.50 2.29", "from_the_nearest_atom_with_the_most_spin_Å": 1.52, "neighbours": "4 N at 1.52 to 1.58 Å", "spin_on_each_atom": {"HSE06": -0.003, "DD-PBE0": -0.002, "r²SCAN": -0.004, "PBEsol": 0.003}, "spin_in_its_sphere_in_HSE06": {"s": -0.003, "p": -0.008}, "isotropic_a_MHz": {"HSE06": -7.25, "DD-PBE0": -7.05, "r²SCAN": -8.55, "PBEsol": -5.14}, "core's_part_of_a_in_HSE06_MHz": 0.65, "axial_b_MHz": {"HSE06": 1.43, "DD-PBE0": 1.42, "r²SCAN": 1.37, "PBEsol": 1.29}, "principal_values_in_HSE06_MHz": [-9.05, -8.3, -4.39], "axis_of_b_in_HSE06": "-0.59 0.60 -0.54", "quadrupole_coupling_eQVzz/h_MHz": {"HSE06": -0.43, "DD-PBE0": -0.43, "r²SCAN": -0.48, "PBEsol": -0.48}, "η_in_HSE06": 0.52}, {"nucleus": "¹⁴N", "count": 6, "place_Å": "-3.21 1.40 -2.21", "from_the_nearest_atom_with_the_most_spin_Å": 2.46, "neighbours": "4 B at 1.56 to 1.58 Å", "spin_on_each_atom": {"HSE06": 0.035, "DD-PBE0": 0.035, "r²SCAN": 0.038, "PBEsol": 0.039}, "spin_in_its_sphere_in_HSE06": {"s": 0.003, "p": 0.027}, "isotropic_a_MHz": {"HSE06": 3.08, "DD-PBE0": 3.04, "r²SCAN": 3.51, "PBEsol": 2.68}, "core's_part_of_a_in_HSE06_MHz": -1.02, "axial_b_MHz": {"HSE06": 1.13, "DD-PBE0": 1.14, "r²SCAN": 1.24, "PBEsol": 1.22}, "principal_values_in_HSE06_MHz": [5.34, 1.96, 1.94], "axis_of_b_in_HSE06": "0.66 -0.31 0.68", "quadrupole_coupling_eQVzz/h_MHz": {"HSE06": 0.18, "DD-PBE0": 0.18, "r²SCAN": 0.2, "PBEsol": 0.21}, "η_in_HSE06": 0.13}, {"nucleus": "¹⁴N", "count": 3, "place_Å": "-3.22 -0.40 3.22", "from_the_nearest_atom_with_the_most_spin_Å": 2.46, "neighbours": "4 B at 1.56 to 1.58 Å", "spin_on_each_atom": {"HSE06": 0.031, "DD-PBE0": 0.032, "r²SCAN": 0.035, "PBEsol": 0.036}, "spin_in_its_sphere_in_HSE06": {"s": 0.002, "p": 0.024}, "isotropic_a_MHz": {"HSE06": 2.85, "DD-PBE0": 2.82, "r²SCAN": 3.23, "PBEsol": 2.57}, "core's_part_of_a_in_HSE06_MHz": -0.93, "axial_b_MHz": {"HSE06": 1.04, "DD-PBE0": 1.05, "r²SCAN": 1.14, "PBEsol": 1.14}, "principal_values_in_HSE06_MHz": [4.93, 1.82, 1.79], "axis_of_b_in_HSE06": "0.66 0.35 -0.66", "quadrupole_coupling_eQVzz/h_MHz": {"HSE06": 0.1, "DD-PBE0": 0.1, "r²SCAN": 0.12, "PBEsol": 0.14}}, {"nucleus": "¹¹B", "count": 3, "place_Å": "3.11 2.30 2.30", "from_the_nearest_atom_with_the_most_spin_Å": 2.89, "neighbours": "4 N at 1.56 Å", "spin_on_each_atom": {"HSE06": -0.002, "DD-PBE0": -0.002, "r²SCAN": -0.002, "PBEsol": -0.001}, "spin_in_its_sphere_in_HSE06": {"p": -0.001}, "isotropic_a_MHz": {"HSE06": -1.04, "DD-PBE0": -1.02, "r²SCAN": -1.39, "PBEsol": -0.98}, "core's_part_of_a_in_HSE06_MHz": 0.11, "axial_b_MHz": {"HSE06": 0.38, "DD-PBE0": 0.38, "r²SCAN": 0.37, "PBEsol": 0.34}, "principal_values_in_HSE06_MHz": [-1.52, -1.32, -0.27], "axis_of_b_in_HSE06": "0.94 0.23 0.23", "quadrupole_coupling_eQVzz/h_MHz": {"HSE06": -0.04, "DD-PBE0": -0.04, "r²SCAN": -0.04, "PBEsol": -0.04}}, {"nucleus": "¹¹B", "count": 6, "place_Å": "-2.30 4.11 -1.31", "from_the_nearest_atom_with_the_most_spin_Å": 2.88, "neighbours": "4 N at 1.56 Å", "spin_on_each_atom": {"HSE06": -0.002, "DD-PBE0": -0.002, "r²SCAN": -0.002, "PBEsol": -0.001}, "spin_in_its_sphere_in_HSE06": {"p": -0.001}, "isotropic_a_MHz": {"HSE06": -0.96, "DD-PBE0": -0.95, "r²SCAN": -1.31, "PBEsol": -0.92}, "core's_part_of_a_in_HSE06_MHz": 0.1, "axial_b_MHz": {"HSE06": 0.37, "DD-PBE0": 0.36, "r²SCAN": 0.36, "PBEsol": 0.33}, "principal_values_in_HSE06_MHz": [-1.4, -1.26, -0.23], "axis_of_b_in_HSE06": "-0.28 0.91 -0.29", "quadrupole_coupling_eQVzz/h_MHz": {"HSE06": -0.04, "DD-PBE0": -0.04, "r²SCAN": -0.04, "PBEsol": -0.04}}], "zero_field_splitting": {"about": "It's for H = D(Sz² − S(S+1)/3) + E(Sx² − Sy²), and has only the electrons' magnetic dipole interaction, in one spin-polarised determinant. That leaves out spin–orbit coupling, which matters beside heavier atoms, or where two spins share one atom or a diatomic. It isn't corrected for spin contamination, which can change it by tens of per cent. A D or an E under about 150 MHz can be wholly the supercell's, and where E is near D/3, D's sign means little. Unless symmetry makes it zero, a small E beside a large D is rough, and is given only as a bound. It missed its check against 8 measured centres in diamond, SiC and h-BN: HSE06's median error in D's size was 42%, with 6 too large, and PBEsol's was 23%.", "D_MHz": {"HSE06": 3875, "DD-PBE0": 3818, "r²SCAN": 3946, "PBEsol": 3293}, "size_of_E_MHz": {"HSE06": 0, "DD-PBE0": 0, "r²SCAN": 0, "PBEsol": 0}, "axis_in_HSE06": "0.58 -0.58 -0.58"}, "agreement_between_methods": {"about": "Each is against HSE06. The overlap is 1 − Σ|s − s′|/Σ(|s| + |s′|) over all atoms, and is 1 where their spins are the same. The counts and the mean are over the shells above that have a principal value of 5 MHz or more in HSE06, and the mean is of the changes' sizes, in the principal value whose axis lies nearest to that of HSE06's largest. DD-PBE0 has nearly HSE06's share of exact exchange in this host, so their agreement is little test.", "DD-PBE0": {"overlap_of_the_atoms'_spins": 0.99, "shells_with_the_same_sign_of_a": "4 of 4", "same_strongest_shell": true, "mean_change_in_the_largest_principal_value_percent": 2}, "r²SCAN": {"overlap_of_the_atoms'_spins": 0.97, "shells_with_the_same_sign_of_a": "4 of 4", "same_strongest_shell": true, "mean_change_in_the_largest_principal_value_percent": 11}, "PBEsol": {"overlap_of_the_atoms'_spins": 0.91, "shells_with_the_same_sign_of_a": "4 of 4", "same_strongest_shell": true, "mean_change_in_the_largest_principal_value_percent": 18}}, "host_crystal": {"space_group": "F-43m", "primitive_cell_Å": ["1.8049 -1.8049 0.0000", "-1.8049 0.0000 -1.8049", "1.8049 1.8049 0.0000"], "supercell_matrix": [[-3, 0, 3], [-3, 0, -3], [-3, -6, -3]], "nearest_image_Å": 10.8}, "run_times": ["a rough start in PBEsol or PBEsol+U, an HSE06 relaxation, and the couplings in HSE06 and then in the three other methods, in VASP (215 atoms): 2,427 s on 16 vCPUs (AMD EPYC).", "a rough start in PBEsol or PBEsol+U and an HSE06 relaxation of the other state, in VASP (215 atoms): 928 s on 16 vCPUs (AMD EPYC)."]}